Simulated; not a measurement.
{"material": "CdS₀.₅Se₀.₅/AlAs₀.₁₈₇₅P₀.₂₅Sb₀.₅₆₂₅ on InP(110)", "family": "junctions between semiconductors of different families", "design": {"substrate": "InP", "face": "110", "first": "CdS0.5Se0.5", "second": "AlAs0.1875P0.25Sb0.5625"}, "junction": "CdS₀.₅Se₀.₅/AlAs₀.₁₈₇₅P₀.₂₅Sb₀.₅₆₂₅ on InP(110)", "substrate": "InP", "face": "110", "method": "VASP 6.6.1. Each layer is strained to the substrate's lattice and relaxed in r²SCAN+rVV10. Its band edges are HSE06's, plus the shift that spin–orbit coupling gives the valence edge in r²SCAN. A superlattice of the two, relaxed in r²SCAN, lines them up. An alloy's conduction edge is the centre of its lowest unfolded valley. In the second layer, high levels have a lower weight in that centre, which falls to nothing between 1.2 and 1.6 eV above the mean energy of the lower half of the valley's weight. In both layers, the small cell gives only each valley's mean over its equivalent points, which is split as the same strain splits it in the parent crystals, by their HSE06 runs. A parent with no gap, or with no run under this sign of strain, takes a similar crystal's splitting. An alloy's valence edge comes from the centre of its cell's three top levels, split again by the standard three-band formula, with its parents' calculated splitting under this strain and the cell's own strength of spin–orbit coupling.", "check_against_measurements": {"summary": "Against 14 measured junctions between families, the barrier for holes missed by 0.38 eV on average and by up to 0.75. Ten have germanium or its tin alloy as one side, six of them from one laboratory, and all ten steps came out too large in size. Only two join a III–V to a II–VI, and both came out about 0.2 eV too small. The other two, with silicon and copper chloride, came out 0.6 eV too small, and silicon-rich layers were left out of these rules after that was seen. Ten were measured on (001), where the offset depends on the interface's make-up, and all were calculated on (110). Barriers for electrons missed by 0.34 on average, their changes were no better than predicting none, and the gaps weren't scored.", "properties": {"barrier for holes": {"bar": "missed, with values 0.38 eV off on average against a bar of 0.34, though its error in a change is 0.17 where predicting no change has 0.49", "least_change_taken_as_resolved": "0.65 eV"}}, "failed": {"barrier for electrons": "an error in a change of 0.34 eV, against a bar of 0.17 and 0.33 for predicting no change"}}, "limits": "The atoms are at rest and the interfaces abrupt. Each layer is taken as coherent and uniform, whether or not it could be grown so. This method's gaps are mostly too small, by up to about 0.3 eV in cubic III–V compounds, 0.5 in cubic II–VI ones and 0.9 in ZnO, so it can close a narrow gap that is really open. Real interfaces between families mix and dope each other, which is left out. Against the centre of the top levels in cells of 256 atoms, in r²SCAN without spin–orbit coupling, an alloy's valence edge was mostly within 0.04 eV, but up to 0.12 too low in alloys of very unlike anions, whose highest, partly localised level lay up to 0.18 above it. The small cell also mixes the valleys, so the conduction edge can lie 0.3 eV or more above the cell's lowest level, and is then uncertain by about 0.1. The check against measurements was made without the lower weight of high levels or the parents' splitting of the valleys, so it doesn't test those steps.", "definition": "A barrier is the step in energy that a carrier meets in passing from the first layer into the second, as the mean of the superlattice's two interfaces. For electrons it is the second layer's conduction edge less the first's, and for holes the first layer's valence edge less the second's.", "barriers_eV": {"HSE06": {"electrons": 0.981, "holes": -1.075}, "HSE06 with spin–orbit coupling": {"electrons": 0.981, "holes": -1.161}}, "alignment_as_calculated": "of type II, with electrons in the first layer and holes in the second, whose edges lie 0.51 eV apart (within the method's error of touching)", "first_layer": {"material": "CdS0.5Se0.5", "cell": "one special quasirandom structure of 32 atoms", "unstrained_a_by_Vegards_law_A": 5.989, "mean_strain_in_plane_percent": -1.74, "strain_along_growth_axis_percent": 1.87, "mean_tensile_stress_in_plane_GPa": -1.3, "mean_bond_lengths_A": {"Cd–S": 2.534, "Cd–Se": 2.629}, "band_gap_eV": {"HSE06": 1.732, "HSE06 with spin–orbit coupling": 1.67}, "HSE06_valleys_above_conduction_edge_eV": {"Γ": [0.0], "L": [2.02, 2.02, 1.77, 1.77], "X": [2.36, 2.36, 2.2], "Δ": [2.46, 2.46, 2.31]}, "splitting_of_top_two_valence_bands_from_its_parents_under_this_strain_eV": 0.077, "small_cells_own_highest_level_above_the_valence_edge_eV": 0.009, "structure_before_relaxing": {"cell_A": [[8.323, 0.0, 0.0], [0.0, 11.77, 0.0], [0.0, 0.0, 8.559]], "symbols": ["Cd", "S", "Cd", "S", "Cd", "S", "Cd", "S", "Cd", "Se", "Cd", "S", "Cd", "S", "Cd", "Se", "Cd", "Se", "Cd", "S", "Cd", "S", "Cd", "Se", "Cd", "Se", "Cd", "Se", "Cd", "Se", "Cd", "Se"], "positions_A": [[0.0, 0.0, 1.07], [0.0, 1.471, 3.21], [2.081, 2.942, 3.21], [2.081, 4.414, 1.07], [0.0, 0.0, 5.35], [0.0, 1.471, 7.489], [2.081, 2.942, 7.489], [2.081, 4.414, 5.35], [0.0, 5.885, 1.07], [0.0, 7.356, 3.21], [2.081, 8.828, 3.21], [2.081, 10.299, 1.07], [0.0, 5.885, 5.35], [0.0, 7.356, 7.489], [2.081, 8.828, 7.489], [2.081, 10.299, 5.35], [4.161, 0.0, 1.07], [4.161, 1.471, 3.21], [6.242, 2.942, 3.21], [6.242, 4.414, 1.07], [4.161, 0.0, 5.35], [4.161, 1.471, 7.489], [6.242, 2.942, 7.489], [6.242, 4.414, 5.35], [4.161, 5.885, 1.07], [4.161, 7.356, 3.21], [6.242, 8.828, 3.21], [6.242, 10.299, 1.07], [4.161, 5.885, 5.35], [4.161, 7.356, 7.489], [6.242, 8.828, 7.489], [6.242, 10.299, 5.35]]}, "structure_after_relaxing": {"cell_A": [[8.323, 0.0, 0.0], [0.0, 11.77, 0.0], [0.0, 0.0, 8.628]], "symbols": ["Cd", "S", "Cd", "S", "Cd", "S", "Cd", "S", "Cd", "Se", "Cd", "S", "Cd", "S", "Cd", "Se", "Cd", "Se", "Cd", "S", "Cd", "S", "Cd", "Se", "Cd", "Se", "Cd", "Se", "Cd", "Se", "Cd", "Se"], "positions_A": [[0.061, 0.104, 1.078], [0.026, 1.481, 3.214], [2.021, 3.039, 3.235], [2.057, 4.348, 1.058], [0.006, 0.174, 5.391], [0.023, 1.482, 7.57], [2.075, 2.97, 7.551], [2.055, 4.344, 5.414], [0.004, 5.835, 1.014], [0.024, 7.285, 3.216], [2.076, 8.925, 3.167], [2.055, 10.316, 1.055], [0.062, 5.906, 5.459], [0.026, 7.295, 7.572], [2.018, 8.855, 7.616], [2.057, 10.302, 5.412], [4.098, 0.03, 1.012], [4.139, 1.48, 3.215], [6.305, 2.966, 3.168], [6.266, 4.357, 1.055], [4.157, 0.101, 5.461], [4.137, 1.495, 7.573], [6.246, 2.894, 7.614], [6.264, 4.347, 5.412], [4.159, 5.76, 1.076], [4.137, 7.294, 3.212], [6.245, 8.852, 3.236], [6.264, 10.317, 1.056], [4.097, 5.832, 5.393], [4.139, 7.299, 7.571], [6.306, 8.78, 7.55], [6.266, 10.315, 5.416]]}}, "second_layer": {"material": "AlAs0.1875P0.25Sb0.5625", "cell": "one special quasirandom structure of 32 atoms", "unstrained_a_by_Vegards_law_A": 5.896, "mean_strain_in_plane_percent": -0.19, "strain_along_growth_axis_percent": 0.06, "mean_tensile_stress_in_plane_GPa": 0.0, "mean_bond_lengths_A": {"Al–As": 2.48, "Al–P": 2.417, "Al–Sb": 2.642}, "band_gap_eV": {"HSE06": 1.638, "HSE06 with spin–orbit coupling": 1.491}, "HSE06_valleys_above_conduction_edge_eV": {"X": [0.01, 0.01, 0.0], "Δ": [0.1, 0.1, 0.08], "L": [0.57, 0.57, 0.54, 0.54], "Γ": [0.73]}, "splitting_of_top_two_valence_bands_from_its_parents_under_this_strain_eV": 0.016, "small_cells_own_highest_level_above_the_valence_edge_eV": 0.091, "structure_before_relaxing": {"cell_A": [[8.323, 0.0, 0.0], [0.0, 11.77, 0.0], [0.0, 0.0, 8.348]], "symbols": ["Al", "As", "Al", "P", "Al", "Sb", "Al", "Sb", "Al", "As", "Al", "P", "Al", "Sb", "Al", "As", "Al", "P", "Al", "Sb", "Al", "Sb", "Al", "Sb", "Al", "Sb", "Al", "P", "Al", "Sb", "Al", "Sb"], "positions_A": [[0.0, 0.0, 1.043], [0.0, 1.471, 3.13], [2.081, 2.942, 3.13], [2.081, 4.414, 1.043], [0.0, 0.0, 5.217], [0.0, 1.471, 7.304], [2.081, 2.942, 7.304], [2.081, 4.414, 5.217], [0.0, 5.885, 1.043], [0.0, 7.356, 3.13], [2.081, 8.828, 3.13], [2.081, 10.299, 1.043], [0.0, 5.885, 5.217], [0.0, 7.356, 7.304], [2.081, 8.828, 7.304], [2.081, 10.299, 5.217], [4.161, 0.0, 1.043], [4.161, 1.471, 3.13], [6.242, 2.942, 3.13], [6.242, 4.414, 1.043], [4.161, 0.0, 5.217], [4.161, 1.471, 7.304], [6.242, 2.942, 7.304], [6.242, 4.414, 5.217], [4.161, 5.885, 1.043], [4.161, 7.356, 3.13], [6.242, 8.828, 3.13], [6.242, 10.299, 1.043], [4.161, 5.885, 5.217], [4.161, 7.356, 7.304], [6.242, 8.828, 7.304], [6.242, 10.299, 5.217]]}, "structure_after_relaxing": {"cell_A": [[8.323, 0.0, 0.0], [0.0, 11.77, 0.0], [0.0, 0.0, 8.344]], "symbols": ["Al", "As", "Al", "P", "Al", "Sb", "Al", "Sb", "Al", "As", "Al", "P", "Al", "Sb", "Al", "As", "Al", "P", "Al", "Sb", "Al", "Sb", "Al", "Sb", "Al", "Sb", "Al", "P", "Al", "Sb", "Al", "Sb"], "positions_A": [[0.008, -0.148, 1.147], [0.038, 1.406, 3.062], [2.121, 2.81, 2.983], [2.06, 4.359, 1.131], [0.122, 0.031, 5.097], [0.05, 1.39, 7.349], [2.064, 3.056, 7.48], [2.066, 4.367, 5.165], [0.161, 5.841, 1.162], [0.054, 7.432, 3.054], [1.997, 8.956, 3.069], [2.071, 10.347, 1.103], [0.01, 6.023, 5.079], [0.04, 7.418, 7.354], [2.079, 9.096, 7.359], [2.073, 10.327, 5.153], [4.151, -0.131, 1.192], [4.111, 1.391, 3.058], [6.187, 2.662, 3.101], [6.253, 4.379, 1.105], [4.036, 0.043, 5.04], [4.11, 1.394, 7.341], [6.255, 2.903, 7.298], [6.263, 4.372, 5.131], [3.991, 5.751, 1.073], [4.132, 7.428, 3.07], [6.349, 8.841, 2.965], [6.252, 10.354, 1.122], [4.162, 5.938, 5.207], [4.12, 7.427, 7.377], [6.241, 8.987, 7.498], [6.246, 10.329, 5.173]]}}, "superlattice_before_relaxing": {"cell_A": [[8.323, 0.0, 0.0], [0.0, 11.77, 0.0], [0.0, 0.0, 33.943]], "symbols": ["Cd", "S", "Cd", "S", "Cd", "S", "Cd", "S", "Cd", "Se", "Cd", "S", "Cd", "S", "Cd", "Se", "Cd", "Se", "Cd", "S", "Cd", "S", "Cd", "Se", "Cd", "Se", "Cd", "Se", "Cd", "Se", "Cd", "Se", "Cd", "S", "Cd", "S", "Cd", "S", "Cd", "S", "Cd", "Se", "Cd", "S", "Cd", "S", "Cd", "Se", "Cd", "Se", "Cd", "S", "Cd", "S", "Cd", "Se", "Cd", "Se", "Cd", "Se", "Cd", "Se", "Cd", "Se", "Al", "As", "Al", "P", "Al", "Sb", "Al", "Sb", "Al", "As", "Al", "P", "Al", "Sb", "Al", "As", "Al", "P", "Al", "Sb", "Al", "Sb", "Al", "Sb", "Al", "Sb", "Al", "P", "Al", "Sb", "Al", "Sb", "Al", "As", "Al", "P", "Al", "Sb", "Al", "Sb", "Al", "As", "Al", "P", "Al", "Sb", "Al", "As", "Al", "P", "Al", "Sb", "Al", "Sb", "Al", "Sb", "Al", "Sb", "Al", "P", "Al", "Sb", "Al", "Sb"], "positions_A": [[0.061, 0.104, 1.078], [0.026, 1.481, 3.214], [2.021, 3.039, 3.235], [2.057, 4.348, 1.058], [0.006, 0.174, 5.391], [0.023, 1.482, 7.57], [2.075, 2.97, 7.551], [2.055, 4.344, 5.414], [0.004, 5.835, 1.014], [0.024, 7.285, 3.216], [2.076, 8.925, 3.167], [2.055, 10.316, 1.055], [0.062, 5.906, 5.459], [0.026, 7.295, 7.572], [2.018, 8.855, 7.616], [2.057, 10.302, 5.412], [4.098, 0.03, 1.012], [4.139, 1.48, 3.215], [6.305, 2.966, 3.168], [6.266, 4.357, 1.055], [4.157, 0.101, 5.461], [4.137, 1.495, 7.573], [6.246, 2.894, 7.614], [6.264, 4.347, 5.412], [4.159, 5.76, 1.076], [4.137, 7.294, 3.212], [6.245, 8.852, 3.236], [6.264, 10.317, 1.056], [4.097, 5.832, 5.393], [4.139, 7.299, 7.571], [6.306, 8.78, 7.55], [6.266, 10.315, 5.416], [0.061, 0.104, 9.706], [0.026, 1.481, 11.842], [2.021, 3.039, 11.863], [2.057, 4.348, 9.686], [0.006, 0.174, 14.019], [0.023, 1.482, 16.198], [2.075, 2.97, 16.179], [2.055, 4.344, 14.041], [0.004, 5.835, 9.641], [0.024, 7.285, 11.843], [2.076, 8.925, 11.794], [2.055, 10.316, 9.683], [0.062, 5.906, 14.087], [0.026, 7.295, 16.2], [2.018, 8.855, 16.244], [2.057, 10.302, 14.04], [4.098, 0.03, 9.639], [4.139, 1.48, 11.843], [6.305, 2.966, 11.796], [6.266, 4.357, 9.683], [4.157, 0.101, 14.089], [4.137, 1.495, 16.201], [6.246, 2.894, 16.242], [6.264, 4.347, 14.04], [4.159, 5.76, 9.704], [4.137, 7.294, 11.84], [6.245, 8.852, 11.864], [6.264, 10.317, 9.684], [4.097, 5.832, 14.021], [4.139, 7.299, 16.199], [6.306, 8.78, 16.178], [6.266, 10.315, 14.044], [0.008, 11.622, 18.402], [0.038, 1.406, 20.318], [2.121, 2.81, 20.239], [2.06, 4.359, 18.386], [0.122, 0.031, 22.352], [0.05, 1.39, 24.605], [2.064, 3.056, 24.736], [2.066, 4.367, 22.421], [0.161, 5.841, 18.417], [0.054, 7.432, 20.309], [1.997, 8.956, 20.324], [2.071, 10.347, 18.359], [0.01, 6.023, 22.334], [0.04, 7.418, 24.61], [2.079, 9.096, 24.614], [2.073, 10.327, 22.408], [4.151, 11.639, 18.448], [4.111, 1.391, 20.314], [6.187, 2.662, 20.357], [6.253, 4.379, 18.361], [4.036, 0.043, 22.296], [4.11, 1.394, 24.597], [6.255, 2.903, 24.554], [6.263, 4.372, 22.386], [3.991, 5.751, 18.328], [4.132, 7.428, 20.325], [6.349, 8.841, 20.22], [6.252, 10.354, 18.378], [4.162, 5.938, 22.462], [4.12, 7.427, 24.632], [6.241, 8.987, 24.753], [6.246, 10.329, 22.429], [0.008, 11.622, 26.746], [0.038, 1.406, 28.661], [2.121, 2.81, 28.582], [2.06, 4.359, 26.73], [0.122, 0.031, 30.696], [0.05, 1.39, 32.948], [2.064, 3.056, 33.079], [2.066, 4.367, 30.764], [0.161, 5.841, 26.761], [0.054, 7.432, 28.653], [1.997, 8.956, 28.668], [2.071, 10.347, 26.702], [0.01, 6.023, 30.678], [0.04, 7.418, 32.953], [2.079, 9.096, 32.958], [2.073, 10.327, 30.752], [4.151, 11.639, 26.791], [4.111, 1.391, 28.657], [6.187, 2.662, 28.7], [6.253, 4.379, 26.704], [4.036, 0.043, 30.639], [4.11, 1.394, 32.94], [6.255, 2.903, 32.897], [6.263, 4.372, 30.73], [3.991, 5.751, 26.672], [4.132, 7.428, 28.669], [6.349, 8.841, 28.564], [6.252, 10.354, 26.721], [4.162, 5.938, 30.806], [4.12, 7.427, 32.976], [6.241, 8.987, 33.097], [6.246, 10.329, 30.772]]}, "superlattice_after_relaxing": {"cell_A": [[8.323, 0.0, 0.0], [0.0, 11.77, 0.0], [0.0, 0.0, 33.943]], "symbols": ["Cd", "S", "Cd", "S", "Cd", "S", "Cd", "S", "Cd", "Se", "Cd", "S", "Cd", "S", "Cd", "Se", "Cd", "Se", "Cd", "S", "Cd", "S", "Cd", "Se", "Cd", "Se", "Cd", "Se", "Cd", "Se", "Cd", "Se", "Cd", "S", "Cd", "S", "Cd", "S", "Cd", "S", "Cd", "Se", "Cd", "S", "Cd", "S", "Cd", "Se", "Cd", "Se", "Cd", "S", "Cd", "S", "Cd", "Se", "Cd", "Se", "Cd", "Se", "Cd", "Se", "Cd", "Se", "Al", "As", "Al", "P", "Al", "Sb", "Al", "Sb", "Al", "As", "Al", "P", "Al", "Sb", "Al", "As", "Al", "P", "Al", "Sb", "Al", "Sb", "Al", "Sb", "Al", "Sb", "Al", "P", "Al", "Sb", "Al", "Sb", "Al", "As", "Al", "P", "Al", "Sb", "Al", "Sb", "Al", "As", "Al", "P", "Al", "Sb", "Al", "As", "Al", "P", "Al", "Sb", "Al", "Sb", "Al", "Sb", "Al", "Sb", "Al", "P", "Al", "Sb", "Al", "Sb"], "positions_A": [[0.065, -0.019, 1.135], [0.027, 1.305, 3.31], [2.029, 2.852, 3.261], [2.071, 4.256, 1.081], [0.013, -0.025, 5.476], [0.026, 1.278, 7.653], [2.078, 2.774, 7.616], [2.053, 4.142, 5.467], [0.005, 5.807, 0.947], [0.031, 7.068, 3.284], [2.078, 8.703, 3.114], [2.068, 10.144, 0.971], [0.063, 5.714, 5.548], [0.028, 7.107, 7.661], [2.02, 8.681, 7.625], [2.056, 10.092, 5.386], [4.1, -0.052, 1.0], [4.135, 1.284, 3.287], [6.294, 2.768, 3.164], [6.25, 4.252, 1.059], [4.151, -0.102, 5.539], [4.137, 1.283, 7.66], [6.246, 2.695, 7.629], [6.269, 4.147, 5.427], [4.156, 5.779, 1.009], [4.131, 7.083, 3.303], [6.245, 8.615, 3.279], [6.255, 10.158, 1.111], [4.098, 5.629, 5.487], [4.139, 7.115, 7.646], [6.307, 8.603, 7.608], [6.268, 10.116, 5.45], [0.063, -0.098, 9.796], [0.026, 1.286, 11.93], [2.024, 2.852, 11.961], [2.058, 4.145, 9.767], [0.012, -0.072, 14.077], [0.059, 1.227, 16.311], [2.063, 2.895, 16.409], [2.051, 4.135, 14.162], [0.008, 5.65, 9.745], [0.025, 7.063, 11.98], [2.074, 8.706, 11.839], [2.059, 10.11, 9.73], [0.062, 5.72, 14.271], [0.054, 7.218, 16.378], [2.034, 8.912, 16.503], [2.056, 10.067, 14.101], [4.102, -0.162, 9.754], [4.141, 1.278, 11.974], [6.302, 2.774, 11.809], [6.268, 4.163, 9.701], [4.147, -0.138, 14.213], [4.101, 1.24, 16.395], [6.252, 2.687, 16.27], [6.275, 4.14, 14.055], [4.159, 5.569, 9.776], [4.14, 7.082, 11.924], [6.249, 8.644, 11.962], [6.265, 10.11, 9.774], [4.102, 5.625, 14.115], [4.118, 7.231, 16.233], [6.299, 8.822, 16.512], [6.265, 10.086, 14.162], [0.01, 11.816, 18.29], [0.036, 1.602, 20.215], [2.118, 3.017, 20.198], [2.054, 4.532, 18.345], [0.119, 0.214, 22.256], [0.05, 1.577, 24.518], [2.064, 3.242, 24.678], [2.067, 4.564, 22.373], [0.143, 5.98, 18.315], [0.047, 7.615, 20.191], [1.993, 9.149, 20.325], [2.062, 10.563, 18.421], [0.005, 6.206, 22.226], [0.036, 7.596, 24.508], [2.077, 9.272, 24.574], [2.074, 10.514, 22.391], [4.149, 11.813, 18.369], [4.11, 1.586, 20.225], [6.187, 2.857, 20.325], [6.259, 4.506, 18.293], [4.036, 0.228, 22.209], [4.111, 1.586, 24.509], [6.257, 3.095, 24.533], [6.261, 4.557, 22.357], [4.007, 5.862, 18.224], [4.135, 7.615, 20.181], [6.351, 9.054, 20.182], [6.262, 10.566, 18.36], [4.165, 6.132, 22.344], [4.12, 7.604, 24.535], [6.241, 9.163, 24.695], [6.243, 10.516, 22.389], [0.007, 11.808, 26.665], [0.038, 1.581, 28.59], [2.12, 2.988, 28.52], [2.059, 4.543, 26.668], [0.111, 0.229, 30.641], [0.021, 1.595, 32.891], [2.065, 3.173, 33.002], [2.059, 4.536, 30.703], [0.16, 6.024, 26.661], [0.054, 7.623, 28.54], [1.997, 9.149, 28.613], [2.071, 10.532, 26.645], [0.003, 6.17, 30.522], [0.026, 7.534, 32.772], [2.074, 9.15, 32.82], [2.071, 10.523, 30.706], [4.15, 11.826, 26.698], [4.11, 1.572, 28.562], [6.187, 2.835, 28.697], [6.251, 4.56, 26.696], [4.041, 0.238, 30.54], [4.14, 1.625, 32.795], [6.257, 3.131, 33.007], [6.267, 4.53, 30.76], [3.989, 5.936, 26.587], [4.128, 7.61, 28.59], [6.345, 9.027, 28.484], [6.251, 10.538, 26.647], [4.163, 6.086, 30.706], [4.13, 7.544, 32.876], [6.244, 9.044, 32.896], [6.243, 10.526, 30.684]]}, "run_times": ["r²SCAN+rVV10 relaxation of a strained layer in VASP, 2 runs (32 atoms): 1,118 to 1,447 s each on 16 vCPUs (AMD EPYC).", "r²SCAN and HSE06 levels of a strained layer in VASP, 2 runs (32 atoms): 651 to 2,618 s each on 16 vCPUs (AMD EPYC).", "r²SCAN levels of a strained layer, without and with spin–orbit coupling, in VASP, 2 runs (32 atoms): 500 to 1,045 s each on 16 vCPUs (AMD EPYC, Intel Xeon).", "r²SCAN relaxation of the superlattice in VASP (128 atoms): 2,997 s on 60 vCPUs (AMD EPYC)."]}